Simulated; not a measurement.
{"formula": "Ba(OH)Br", "space_group": "Pnma", "property": "point defect", "of": {"defect": "F on O's site"}, "method": {"name": "HSE06 supercell at one k-point, with the atoms held where r²SCAN left them after a search in PBEsol, and corrected for its size", "program": "VASP 6.6.1, with our DFT code for the band gap and the permittivities, and pydefect 0.10.1 for the correction"}, "notes": ["Charges from +1 to −1 were calculated, in a supercell of 64 atoms whose images lie 11.6 Å apart. There, at one mean-value k-point, away from Γ, VASP relaxed eleven defect structures with PBEsol, and then, with r²SCAN, the best at each charge that the defect held. A relaxation stops, often at its first step in the second functional, once it is predicted to gain under 4 meV more in the first or 8 meV in the second, and that gain is counted. One that runs out of steps may have up to 50 meV left. The size correction (after Kumagai and Oba) uses a static permittivity of 7.3 to 12.3 by axis.", "Only the nearest neighbours are listed, so longer bonds may be left out.", "The remaining notes are on the crystal's structure and ground state.", "The gap in r²SCAN is typically 20 to 30% too narrow, by our tests."], "caution": "Some of these results are doubtful; see the notes after them.", "values": {"host_band_gap_eV": 5.75, "stable_charges": [1, -1], "transition_levels": [{"charges": "+1/-1", "above_valence_band_eV": 3.77, "below_conduction_band_eV": 1.98}]}, "structure": {"cell": {"a": 7.606, "b": 4.391, "c": 10.523}, "sites": [["Ba", "4c", 0.1966, 0.25, 0.0919], ["O", "4c", 0.3612, 0.25, 0.4624], ["H", "4c", 0.2645, 0.25, 0.4032], ["Br", "4c", 0.4654, 0.25, 0.8227]], "relaxed_in": "r²SCAN", "starting_structure": "a calculated one from the Materials Project"}, "ground_state": {"method": "r²SCAN", "program": "our DFT code", "energy_above_hull_meV_per_atom": 0, "magnetic_order": "none"}, "notes_on_the_results": {"notes": ["VASP then ran HSE06 on three of the defect's structures and on the perfect cell, with the atoms held. Those are the states that were stable in r²SCAN or might become so, and the hybrid hasn't tested any other charge. The valence-band top is the perfect cell's highest level, moved by r²SCAN's step from its k-point to the true top, and the gap of 5.7 eV is HSE06's by our DFT code.", "As the Fermi level rises through the gap, the defect's charge goes from +1 to −1. (+1/−1) lies 3.77 eV above the valence-band top and 1.98 eV below the conduction-band bottom. It takes more than one electron at once (negative U), and there the charge 0 lies 0.68 eV higher.", "Counting from the valence-band top, the study from r²SCAN's energies, in the same gap, has (+1/−1) at 3.70 eV.", "At a charge of +1, it has 1 H at 1.01 Å, where O had 1 H at 0.96 Å, and lies 0.4 Å off the site, and one H atom has moved 0.7 Å away from the defect's site. At a charge of −1, it has 3 Ba at 2.44 to 2.56 Å, 1 H at 2.53 Å and 2 O at 2.83 to 2.94 Å, where O had 1 H at 0.96 Å and 3 Ba at 2.62 Å, and lies 1.2 Å off the site, and one H atom has moved 1.2 Å off its site.", "At a charge of −1 at least one starting structure didn't settle, or rearranged the whole cell, and is left out.", "HSE06 often makes so wide a gap too narrow, by a few tenths of an eV or, in the widest, by over 2 eV, so levels may lie further from one edge or both than is given, and one just inside the true gap may be missed."], "on_the_method": {"known_error": "Twenty donors' levels were 0.13 eV from measured ones on average, but the eight deeper than 0.1 eV were 0.3 off and the worst 1.2."}}, "run_times": {"this_property": ["Our DFT code, r²SCAN single point (16 atoms, 36 k-points): 8 s on 4 vCPUs (AMD EPYC).", "Our DFT code, HSE06 single point (16 atoms, 20 k-points): 41 s on 16 vCPUs (AMD EPYC).", "Our DFT code, r²SCAN single point with band energies (16 atoms, 72 k-points, bands at 4 k-points): 14 s on 4 vCPUs (AMD EPYC).", "Our DFT code, r²SCAN DFPT Γ-point phonons, permittivity and Born charges with their ground state (16 atoms, 36 k-points, further k-points of its own for the field's response): 35 s on 16 vCPUs (AMD EPYC).", "pydefect, finite-size charge corrections, 12 runs: 2 to 3 s each on 4 vCPUs, summing to 30 s.", "Its runs, timed or not, include those on the perfect crystal, and the semilocal search for the defect's structures."]}}